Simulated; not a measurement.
{"series": "Guests put into the same voids of amorphous W₅₀Si₂₀N₃₀, in which only the guest changes", "guest": "Mo", "host": "amorphous W₅₀Si₂₀N₃₀", "what": "One extra Mo atom, put in turn into each cell's roomiest void and the roomiest that lies 4.5 Å or more from that, and the lowest way that was found out of the place in which it comes to rest. That can be the site of a host atom, which it has pushed away. These are single hops, often uphill or with neighbours moving too, and not a path across the film.", "method": "Plane-wave PAW DFT in our DFT code, in neutral cells at the host's own lattice, with a Gaussian smearing of 0.1 eV and no vibrational terms. r²SCAN relaxed the atoms to about 0.025 eV/Å, and ran climbing-image elastic bands to 0.06, at the one k-point (¼, ¼, ¼) and without the program's default test that a top has only one unstable direction. Its energies are single points with a search for lower electronic states, on a shifted 2×2×2 mesh, with a smooth cutoff centred on 510 eV, and are extrapolated to no smearing. PBEsol and RPBE have the same structures, scaled to the host's volume in that functional, with no relaxation or search of their own, so a very low barrier can come out negative. They start from r²SCAN's state, or for a foreign guest from V to Ni afresh, with a moment on it.", "search": "The learned potential PET-MAD-S 1.6 let the guest fall, up to six times, to any lower state that it found within 2 Å or behind a barrier under 0.3 eV. It then pulled it in up to 16 directions until it rested in a well 2 Å or more away, and relaxed up to six of those paths. r²SCAN ran up to four of the lowest. From r²SCAN's start, another learned potential then made bands to up to 32 points around the guest, and r²SCAN ran up to three of the lowest. Where r²SCAN met a lower start, both searches proposed again from there, for up to six rounds in all. r²SCAN's lowest band from the last start that moves the guest 1.8 Å or more is given, with any that ends in a well preferred. In 3 of the voids a like guest's result pointed to a much lower path or site, so its path, or its whole structure with this guest in its place, was tried too, with more rounds from any lower start. ", "definitions": "The solution energy is the cell's with the guest, less the host's and that of an atom of the guest's element. Where the host relaxed to a lower state once the guest was taken out, that state is the reference (host_settled_by_eV). The barrier is the path's top over its start, and the top over the element is the sum of those two. Any settling of the glass along the path counts in its top and end. Where the guest's resting place includes the chief moves of a still lower state, which the same cell reached once a guest was taken out in another run, that one is the reference (host_settled_in_another_run_by_eV). An element's reference is its crystal, relaxed in each functional: body-centred cubic Mo. A rate is (kT/h) exp(−barrier/kT), with that prefactor assumed, for a guest that is already at the start. It ignores the hop back, and so is no rate of diffusion. Neighbours lie within 0.45 Å of the sum of the two covalent radii. Charges and volumes are Bader's, and are null where the program warned of unstable basins at or beside the guest, and for Be, whose charges proved erratic. Moments are Hirshfeld's, and in a host that is otherwise no magnet a small one on the cell alone may be an artefact. atoms_near lists those within 3.6 Å of the guest, by their x, y and z from it in Å. band is at the one k-point, and gives each image's distance of the guest from its start in Å, and its energy in eV. Of the other bands, an unfinished one was usually stopped as too high, so its top is no saddle, and one to no well ends under 0.05 eV below its top. band's_warnings are the program's own codes. estimated_change_at_a_relaxed_volume_eV comes from the pressures and the bulk modulus, and isn't included in any value.", "lab_check": "This missed its check. It rests on three loose measurements of Cu's activation energy, with a mark of 25% on average. The last probably includes the energy of solution, and our mean top over the element is 58% under it. We found no value that we could use for amorphous Ta–N, Ta–Si–N, Ti–Si–N, W–N or a carbide. In 32 scored cases in metallic glasses the same barrier was on average 53% off, and too low in all. So these single hops' barriers and rates shouldn't be taken for those of long-range diffusion. No solution energy was checked.", "known_errors": "Sites differ, so in nitrides and carbides a case's mean solution energy has a standard error of about 0.24 eV (34% of its typical size), and its mean barrier one of 0.23 eV (18%). In other hosts those are 0.16 eV (26%) and 0.18 eV (16%). A missed path leaves a barrier too high, and a missed site leaves a solution energy too high and usually its barrier too low. A settling of the glass that no run exposed counts as binding, and leaves a solution energy too low. The later rounds of the search lowered the first round's top by over 0.1 eV in 161 of 791 voids. In 5% of hops the motion across the top is chiefly the host's, so the barrier of the guest's own step may differ. In 15 cases, a search twice as hard from another seed moved 90 solution energies by a mean of 0.24 eV (31% of their mean size): 22 down and 14 up by over 0.1 eV, and at worst by 2.0. It moved 88 barriers by a mean of 0.29 eV (22% of their mean size): 22 down and 24 up by over 0.1 eV, and at worst by 2.5. It moved those 15 cases' mean barriers by a mean of 0.16 eV (12% of their mean size). Going from the one k-point to the mesh moved 1309 barriers of voids and vacancies by a mean of 0.05 eV (5% of their mean size), and a 3×3×3 mesh then moved 16 voids' barriers by a mean of 0.02 eV (1% of their mean size). VASP's r²SCAN, on the same structures, differed from 23 barriers by a mean of 0.005 eV (0.5% of their mean size). The test of a top's order left 13 voids' barriers unchanged, 12 of them in metallic glasses. Three more, in trial cells of nitrides, gave no comparison, as the repeat found a lower start. No larger cell was tried.", "note": "These cells have only 0.4 to 0.9 N beside each Si, against 2.2 to 3.2 in our W–Si–N glasses with more N. So fast a quench may leave too few Si–N bonds, and the effect on these values is untested.", "the_host": {"cells": "3 periodic cells with no surface, chosen from four or five for a low energy and no strong Bragg peak, though so small a cell can be partly ordered or demixed. Learned potentials quenched them from the melt (NEP89, under 1 GPa, at about 8 and 30 K/ps; PET-MAD-S 1.6 at about 200 K/ps), with springs to keep hot anions from pairing. The learned PET-MAD-S 1.6 annealed each briefly and kept whichever of 340 or more local disturbances, swaps of unlike atoms among them, lowered it, and r²SCAN relaxed it to about zero stress. Such a glass can still settle further, and a deposited film can be more porous, less pure or crystalline.", "atoms_in_a_cell": {"N": 33, "Si": 22, "W": 55}, "in_r²SCAN_without_spin": {"density_g_cm3": 13.04, "one_cell's_rough_bulk_modulus_GPa": 250, "states_at_the_Fermi_level_per_eV_and_atom": 0.35, "mean_Bader_charges_e": {"N": -1.6, "Si": 0.22, "W": 0.87}}}, "over_the_voids": {"solution_energy_eV": {"count": 6, "mean": {"r²SCAN": -0.05, "PBEsol": -0.25, "RPBE": 0.02}, "r²SCAN's_range": [-0.38, 0.36], "r²SCAN's_standard_error": 0.12, "methods'_agreement_beyond_0.05_eV": {"on_each_member's_sign": {"agree": 4, "disagree": 0, "too_close_to_tell": 2}, "on_each_pair's_order": {"agree": 13, "disagree": 0, "too_close_to_tell": 2}}}, "barrier_eV": {"count": 6, "mean": {"r²SCAN": 1.96, "PBEsol": 1.9, "RPBE": 1.76}, "r²SCAN's_range": [1.23, 3.95], "r²SCAN's_standard_error": 0.42, "methods'_agreement_beyond_0.05_eV": {"on_each_member's_sign": {"agree": 6, "disagree": 0}, "on_each_pair's_order": {"agree": 13, "disagree": 2}}}, "top_over_the_element_eV": {"count": 6, "mean": {"r²SCAN": 1.9, "PBEsol": 1.64, "RPBE": 1.78}, "r²SCAN's_range": [1.0, 3.58], "r²SCAN's_standard_error": 0.36, "methods'_agreement_beyond_0.05_eV": {"on_each_member's_sign": {"agree": 6, "disagree": 0}, "on_each_pair's_order": {"agree": 12, "disagree": 0, "too_close_to_tell": 3}}}}, "voids": [{"cell": 1, "solution_energy_eV": {"r²SCAN": -0.06, "PBEsol": -0.21, "RPBE": -0.02}, "barrier_eV": {"r²SCAN": 2.01, "PBEsol": 2.12, "RPBE": 1.79}, "top_over_the_element_eV": {"r²SCAN": 1.95, "PBEsol": 1.91, "RPBE": 1.77}, "end_over_start_eV": {"r²SCAN": 1.91, "PBEsol": 2.04, "RPBE": 1.74}, "barrier_in_VASP_on_the_same_structures_eV": {"r²SCAN": 2.0}, "log10_of_the_hop's_rate_per_s": {"100 °C": {"r²SCAN": -14.2, "PBEsol": -15.8, "RPBE": -11.3, "spread": 4.5}, "400 °C": {"r²SCAN": -1.9, "PBEsol": -2.7, "RPBE": -0.3, "spread": 2.4}}, "in_r²SCAN": {"start's_distance_from_the_void_Å": 0.2, "at_the_start": {"neighbours": {"N": {"count": 3, "shortest_Å": 2.11, "mean_Å": 2.19}, "Si": {"count": 3, "shortest_Å": 2.65, "mean_Å": 2.68}, "W": {"count": 8, "shortest_Å": 2.61, "mean_Å": 2.89}}, "charge_e": 0.76, "volume_Å³": 12.8, "moment_μB": 0.0, "atoms_near": "N -0.16 -2.06 -0.41; N 0.09 -0.62 2.12; N 2.20 -0.35 0.23; W -1.89 0.45 -1.74; Si 0.56 1.56 -2.07; Si -0.20 2.37 1.17; W 1.25 -2.04 1.18; W 2.07 1.68 -0.13; Si -2.56 0.75 0.68; W -2.13 -1.89 0.11; W -0.26 -1.58 -2.44; W 2.22 -1.00 -1.73; W 1.38 0.85 2.58; W -1.66 -0.16 2.96"}, "host_atoms_displaced_over_1_Å_at_the_start": {}, "rise_in_the_cell's_pressure_on_insertion_GPa": 2.29, "estimated_change_at_a_relaxed_volume_eV": {"solution_energy": -0.08, "barrier": -0.21}, "at_the_top": {"neighbours": {"N": {"count": 1, "shortest_Å": 2.05, "mean_Å": 2.05}, "Si": {"count": 3, "shortest_Å": 2.56, "mean_Å": 2.63}, "W": {"count": 7, "shortest_Å": 2.57, "mean_Å": 2.95}}, "charge_e": 0.55, "volume_Å³": 15.2, "moment_μB": 0.0, "atoms_near": "N 1.91 -0.65 0.35; Si -1.91 0.92 -1.43; W -2.28 0.24 1.15; Si 0.53 2.38 -0.82; W 2.30 1.24 0.67; N -1.55 -1.59 1.61; Si 0.65 0.85 2.56; W 1.87 -1.86 -1.19; W -1.10 -1.70 -2.15; W 1.59 -1.91 1.83; W -1.56 2.67 0.36; W -2.34 -2.40 0.12; Si 0.12 -3.37 0.02; N 0.85 -1.75 -2.87"}, "moving_most_across_the_top": "N, 2.7 Å from the guest", "at_the_end": {"neighbours": {"N": {"count": 2, "shortest_Å": 2.02, "mean_Å": 2.05}, "Si": {"count": 3, "shortest_Å": 2.72, "mean_Å": 2.82}, "W": {"count": 8, "shortest_Å": 2.62, "mean_Å": 2.94}}, "charge_e": 0.71, "volume_Å³": 14.2, "moment_μB": 0.0}, "jump_Å": 2.5, "neighbours_left_behind": 8, "other_atoms_that_moved_over_1_Å": ["W 1.4", "N 1.2"], "band": [[0.0, 0.0], [0.1, 0.03], [0.3, 0.41], [0.8, -0.01], [1.0, 0.52], [1.5, 0.38], [1.7, 0.92], [1.9, 1.08], [2.2, 1.92], [2.5, 1.49], [2.5, 1.87]], "band's_warnings": ["neb_end_point"], "other_bands'_tops_eV": ["2.38 (unfinished)", "2.39 (unfinished)", "2.67 (unfinished)", "2.77 (unfinished)", "3.96 (unfinished)"], "moved_with_spin": false, "rise_in_the_cell's_pressure_from_start_to_top_GPa": 1.93}}, {"cell": 1, "solution_energy_eV": {"r²SCAN": -0.22, "PBEsol": -0.29, "RPBE": 0.02}, "barrier_eV": {"r²SCAN": 1.84, "PBEsol": 1.39, "RPBE": 1.4}, "top_over_the_element_eV": {"r²SCAN": 1.62, "PBEsol": 1.1, "RPBE": 1.42}, "end_over_start_eV": {"r²SCAN": 1.48, "PBEsol": 0.94, "RPBE": 1.09}, "log10_of_the_hop's_rate_per_s": {"100 °C": {"r²SCAN": -12.0, "PBEsol": -5.9, "RPBE": -6.0, "spread": 6.1}, "400 °C": {"r²SCAN": -0.6, "PBEsol": 2.7, "RPBE": 2.7, "spread": 3.3}}, "host_settled_in_another_run_by_eV": {"r²SCAN": 1.07}, "in_r²SCAN": {"start's_distance_from_the_void_Å": 0.7, "at_the_start": {"neighbours": {"N": {"count": 3, "shortest_Å": 2.0, "mean_Å": 2.07}, "Si": {"count": 2, "shortest_Å": 2.55, "mean_Å": 2.59}, "W": {"count": 8, "shortest_Å": 2.66, "mean_Å": 3.02}}, "charge_e": 1.02, "volume_Å³": 12.8, "moment_μB": 0.0}, "host_atoms_displaced_over_1_Å_at_the_start": {"N": 1, "W": 2}, "rise_in_the_cell's_pressure_on_insertion_GPa": 1.37, "estimated_change_at_a_relaxed_volume_eV": {"solution_energy": -0.03, "barrier": -0.04}, "at_the_top": {"neighbours": {"N": {"count": 2, "shortest_Å": 2.03, "mean_Å": 2.05}, "Si": {"count": 1, "shortest_Å": 2.43, "mean_Å": 2.43}, "W": {"count": 8, "shortest_Å": 2.52, "mean_Å": 2.91}}, "charge_e": 0.66, "volume_Å³": 14.2, "moment_μB": 0.0, "atoms_near": "N 1.14 0.93 -1.41; N -0.08 -1.40 -1.51; Si -1.20 1.84 1.04; W 1.25 -0.91 1.99; W -2.27 -1.44 0.00; W 2.50 1.09 0.09; W 0.53 -2.76 0.03; W 0.25 2.71 -0.84; W 1.78 -0.93 -2.10; W 1.06 2.14 2.25; N -1.21 2.20 -2.24; Si -0.48 0.36 3.35; W 3.16 -1.45 0.23; N 0.32 -2.63 2.27; Si -2.48 -0.76 -2.43; N -3.59 0.09 0.06"}, "moving_most_across_the_top": "the guest", "at_the_end": {"neighbours": {"N": {"count": 2, "shortest_Å": 2.12, "mean_Å": 2.15}, "Si": {"count": 2, "shortest_Å": 2.38, "mean_Å": 2.65}, "W": {"count": 8, "shortest_Å": 2.49, "mean_Å": 2.93}}, "charge_e": 0.58, "volume_Å³": 14.4, "moment_μB": 0.0}, "jump_Å": 2.67, "neighbours_left_behind": 8, "other_atoms_that_moved_over_1_Å": ["W 1.1", "W 1.1", "Si 1.0"], "band": [[0.0, 0.0], [0.0, 0.21], [0.4, 1.03], [0.9, 1.17], [1.0, 1.09], [1.0, 1.02], [1.0, 0.54], [1.1, 0.73], [1.9, 1.45], [2.4, 1.87], [2.7, 1.68]], "other_bands'_tops_eV": ["1.88", "2.01 (unfinished)", "2.26 (unfinished)", "2.82 (unfinished)", "2.85 (unfinished)", "2.85 (unfinished)"], "moved_with_spin": false, "rise_in_the_cell's_pressure_from_start_to_top_GPa": 0.68}}, {"cell": 2, "solution_energy_eV": {"r²SCAN": -0.23, "PBEsol": -0.55, "RPBE": -0.22}, "barrier_eV": {"r²SCAN": 1.23, "PBEsol": 1.23, "RPBE": 1.19}, "top_over_the_element_eV": {"r²SCAN": 1.0, "PBEsol": 0.68, "RPBE": 0.97}, "end_over_start_eV": {"r²SCAN": 0.29, "PBEsol": 0.41, "RPBE": 0.39}, "log10_of_the_hop's_rate_per_s": {"100 °C": {"r²SCAN": -3.7, "PBEsol": -3.7, "RPBE": -3.1, "spread": 0.6}, "400 °C": {"r²SCAN": 3.9, "PBEsol": 4.0, "RPBE": 4.3, "spread": 0.4}}, "in_r²SCAN": {"start's_distance_from_the_void_Å": 2.7, "at_the_start": {"neighbours": {"N": {"count": 2, "shortest_Å": 2.11, "mean_Å": 2.11}, "Si": {"count": 3, "shortest_Å": 2.44, "mean_Å": 2.56}, "W": {"count": 7, "shortest_Å": 2.74, "mean_Å": 2.83}}, "charge_e": 0.44, "volume_Å³": 14.2, "moment_μB": 0.0, "atoms_near": "N 1.16 1.67 -0.54; N -0.23 -2.03 -0.57; Si -0.69 0.58 2.26; Si -2.15 1.31 0.26; Si 1.91 -0.71 1.78; W -0.32 -2.21 1.59; W 0.52 2.49 1.18; W 2.76 0.40 -0.38; W 1.84 -2.11 -0.49; W -2.29 -1.67 -0.28; W 0.74 1.09 -2.54; W 0.10 -1.41 -2.54; N -1.98 -1.67 -2.36"}, "host_atoms_displaced_over_1_Å_at_the_start": {}, "rise_in_the_cell's_pressure_on_insertion_GPa": 1.14, "estimated_change_at_a_relaxed_volume_eV": {"solution_energy": -0.03, "barrier": 0.01}, "at_the_top": {"neighbours": {"N": {"count": 2, "shortest_Å": 2.2, "mean_Å": 2.26}, "Si": {"count": 3, "shortest_Å": 2.43, "mean_Å": 2.57}, "W": {"count": 8, "shortest_Å": 2.69, "mean_Å": 3.15}}, "charge_e": 0.56, "volume_Å³": 15.3, "moment_μB": 0.0, "atoms_near": "N 1.88 1.13 -0.10; N 0.45 -2.28 -0.05; Si -1.91 1.08 1.05; Si -0.07 -0.03 2.51; W 1.55 0.61 -2.11; Si -0.29 2.23 -1.62; W -1.59 -2.32 0.25; W 1.32 1.88 1.66; W 0.84 -1.91 -2.06; N -1.24 -2.22 -1.88; W 0.38 -2.63 2.07; W 3.46 -0.04 0.19; W 2.50 -2.43 0.07; N 0.38 -0.46 -3.47; W -2.77 1.96 -1.17"}, "moving_most_across_the_top": "the guest", "at_the_end": {"neighbours": {"N": {"count": 1, "shortest_Å": 2.26, "mean_Å": 2.26}, "Si": {"count": 3, "shortest_Å": 2.45, "mean_Å": 2.61}, "W": {"count": 7, "shortest_Å": 2.66, "mean_Å": 2.9}}, "charge_e": 0.35, "volume_Å³": 15.4, "moment_μB": 0.0}, "jump_Å": 2.14, "neighbours_left_behind": 7, "other_atoms_that_moved_over_1_Å": [], "band": [[0.0, 0.0], [0.2, 0.13], [0.6, 0.78], [1.0, 1.21], [1.4, 0.87], [1.7, 0.27], [1.8, 0.09], [1.9, 0.09], [2.0, 0.47], [2.1, 0.27]], "band's_warnings": ["neb_end_point"], "other_bands'_tops_eV": ["1.21", "1.81 (unfinished)", "2.12 (unfinished)", "2.15 (unfinished)"], "moved_with_spin": false, "rise_in_the_cell's_pressure_from_start_to_top_GPa": -0.29}}, {"cell": 2, "doubts": ["Some of these results are doubtful; see the notes after them."], "solution_energy_eV": {"r²SCAN": 0.22, "PBEsol": 0.07, "RPBE": 0.26}, "barrier_eV": {"r²SCAN": 1.4, "PBEsol": 1.47, "RPBE": 1.36}, "top_over_the_element_eV": {"r²SCAN": 1.62, "PBEsol": 1.53, "RPBE": 1.62}, "end_over_start_eV": {"r²SCAN": 0.95, "PBEsol": 0.97, "RPBE": 1.11}, "log10_of_the_hop's_rate_per_s": {"100 °C": {"r²SCAN": -6.1, "PBEsol": -7.0, "RPBE": -5.4, "spread": 1.6}, "400 °C": {"r²SCAN": 2.6, "PBEsol": 2.1, "RPBE": 3.0, "spread": 0.9}}, "host_settled_by_eV": {"r²SCAN": 1.17}, "in_r²SCAN": {"start's_distance_from_the_void_Å": 1.7, "at_the_start": {"neighbours": {"N": {"count": 3, "shortest_Å": 1.89, "mean_Å": 2.05}, "Si": {"count": 1, "shortest_Å": 2.5, "mean_Å": 2.5}, "W": {"count": 7, "shortest_Å": 2.64, "mean_Å": 2.9}}, "charge_e": 0.94, "volume_Å³": 13.4, "moment_μB": 0.0, "atoms_near": "N 1.06 1.57 -0.05; N -0.49 -0.85 1.85; N -1.87 -0.41 -0.98; Si 1.12 -1.99 -1.02; W -2.26 0.24 1.34; W 1.32 -1.81 1.50; W 0.45 0.80 2.58; W -0.55 -0.81 -2.59; W 2.79 0.44 0.13; W 1.31 1.86 -2.02; N -2.78 1.85 0.24; W 2.53 -0.55 -2.49"}, "host_atoms_displaced_over_1_Å_at_the_start": {"N": 1, "W": 3}, "rise_in_the_cell's_pressure_on_insertion_GPa": 2.37, "estimated_change_at_a_relaxed_volume_eV": {"solution_energy": -0.13, "barrier": -0.01}, "at_the_top": {"neighbours": {"N": {"count": 2, "shortest_Å": 1.92, "mean_Å": 2.0}, "Si": {"count": 2, "shortest_Å": 2.84, "mean_Å": 2.85}, "W": {"count": 7, "shortest_Å": 2.41, "mean_Å": 3.0}}, "charge_e": 0.93, "volume_Å³": 13.8, "moment_μB": 0.0}, "moving_most_across_the_top": "the guest", "at_the_end": {"neighbours": {"N": {"count": 3, "shortest_Å": 1.97, "mean_Å": 2.02}, "W": {"count": 8, "shortest_Å": 2.65, "mean_Å": 2.91}}, "charge_e": 1.07, "volume_Å³": 13.2, "moment_μB": 0.0}, "jump_Å": 2.26, "neighbours_left_behind": 7, "other_atoms_that_moved_over_1_Å": ["Si 1.2"], "band": [[0.0, 0.0], [0.1, 0.11], [0.0, 0.0], [0.3, 0.34], [1.0, 1.35], [1.8, 0.57], [2.1, 0.18], [2.1, 0.36], [2.0, 0.77], [2.1, 1.04], [2.3, 0.97]], "band's_warnings": ["neb_end_point"], "other_bands'_tops_eV": ["1.36", "1.68 (unfinished)", "2.31 (unfinished)", "3.72 (unfinished)"], "moved_with_spin": false, "rise_in_the_cell's_pressure_from_start_to_top_GPa": 0.12}, "notes_on_the_results": {"doubts": ["The host settled by 1.2 eV around this guest, so its cell is no longer quite the one that other guests met."]}}, {"cell": 3, "solution_energy_eV": {"r²SCAN": 0.36, "PBEsol": 0.24, "RPBE": 0.4}, "barrier_eV": {"r²SCAN": 1.29, "PBEsol": 1.19, "RPBE": 1.08}, "top_over_the_element_eV": {"r²SCAN": 1.65, "PBEsol": 1.43, "RPBE": 1.48}, "end_over_start_eV": {"r²SCAN": 0.89, "PBEsol": 0.7, "RPBE": 0.77}, "log10_of_the_hop's_rate_per_s": {"100 °C": {"r²SCAN": -4.6, "PBEsol": -3.2, "RPBE": -1.7, "spread": 2.9}, "400 °C": {"r²SCAN": 3.5, "PBEsol": 4.2, "RPBE": 5.1, "spread": 1.6}}, "in_r²SCAN": {"start's_distance_from_the_void_Å": 1.0, "at_the_start": {"neighbours": {"N": {"count": 3, "shortest_Å": 1.92, "mean_Å": 1.99}, "Si": {"count": 2, "shortest_Å": 2.35, "mean_Å": 2.55}, "W": {"count": 7, "shortest_Å": 2.89, "mean_Å": 3.29}}, "charge_e": 1.15, "volume_Å³": 13.9, "moment_μB": 0.0, "atoms_near": "N 1.10 -1.32 0.87; N 0.87 0.51 -1.71; N -0.60 1.11 1.62; Si -1.90 -1.31 -0.46; Si -0.49 2.62 0.66; W -2.51 0.53 1.33; W 1.10 2.53 -1.29; W 0.72 -1.26 -2.74; Si 2.67 -0.78 1.47; W -0.68 1.07 -3.06; N 2.14 1.76 1.85; N 3.38 -0.07 -0.09; Si -1.81 2.64 -1.43; W 0.50 -2.45 2.47; W 0.68 1.69 3.10; W 1.73 -3.15 -0.18"}, "host_atoms_displaced_over_1_Å_at_the_start": {"N": 3, "W": 2}, "rise_in_the_cell's_pressure_on_insertion_GPa": 2.04, "estimated_change_at_a_relaxed_volume_eV": {"solution_energy": -0.09, "barrier": -0.08}, "at_the_top": {"neighbours": {"N": {"count": 2, "shortest_Å": 1.93, "mean_Å": 2.02}, "Si": {"count": 1, "shortest_Å": 2.7, "mean_Å": 2.7}, "W": {"count": 6, "shortest_Å": 2.53, "mean_Å": 2.8}}, "charge_e": 0.87, "volume_Å³": 14.0, "moment_μB": 0.0}, "moving_most_across_the_top": "the guest", "at_the_end": {"neighbours": {"N": {"count": 3, "shortest_Å": 2.04, "mean_Å": 2.14}, "W": {"count": 7, "shortest_Å": 2.45, "mean_Å": 2.82}}, "charge_e": 0.91, "volume_Å³": 13.1, "moment_μB": 0.0}, "jump_Å": 2.56, "neighbours_left_behind": 7, "other_atoms_that_moved_over_1_Å": [], "band": [[0.0, 0.0], [0.1, 0.15], [0.4, 0.44], [1.0, 1.04], [1.4, 1.08], [1.5, 1.11], [2.1], [2.5, 1.14], [2.6, 0.95]], "other_bands'_tops_eV": ["1.46", "1.57", "1.57 (unfinished)", "1.73 (unfinished)", "2.20 (unfinished)", "6.02 (unfinished)"], "moved_with_spin": false, "rise_in_the_cell's_pressure_from_start_to_top_GPa": 0.83}}, {"cell": 3, "took_the_site_of_a_host_atom": "Si", "solution_energy_eV": {"r²SCAN": -0.38, "PBEsol": -0.78, "RPBE": -0.31}, "barrier_eV": {"r²SCAN": 3.95, "PBEsol": 3.96, "RPBE": 3.73}, "top_over_the_element_eV": {"r²SCAN": 3.58, "PBEsol": 3.18, "RPBE": 3.42}, "end_over_start_eV": {"r²SCAN": 3.5, "PBEsol": 3.75, "RPBE": 3.48}, "log10_of_the_hop's_rate_per_s": {"100 °C": {"r²SCAN": -40.5, "PBEsol": -40.6, "RPBE": -37.5, "spread": 3.1}, "400 °C": {"r²SCAN": -16.4, "PBEsol": -16.5, "RPBE": -14.8, "spread": 1.7}}, "in_r²SCAN": {"start's_distance_from_the_void_Å": 1.8, "at_the_start": {"neighbours": {"N": {"count": 1, "shortest_Å": 2.1, "mean_Å": 2.1}, "Si": {"count": 1, "shortest_Å": 2.69, "mean_Å": 2.69}, "W": {"count": 11, "shortest_Å": 2.7, "mean_Å": 2.92}}, "charge_e": 0.48, "volume_Å³": 14.6, "moment_μB": 0.0}, "host_atoms_displaced_over_1_Å_at_the_start": {"N": 2, "Si": 2, "W": 1}, "rise_in_the_cell's_pressure_on_insertion_GPa": 1.72, "estimated_change_at_a_relaxed_volume_eV": {"solution_energy": -0.07, "barrier": -0.11}, "at_the_top": {"neighbours": {"N": {"count": 1, "shortest_Å": 2.02, "mean_Å": 2.02}, "Si": {"count": 1, "shortest_Å": 2.61, "mean_Å": 2.61}, "W": {"count": 8, "shortest_Å": 2.49, "mean_Å": 2.94}}, "charge_e": 0.52, "volume_Å³": 16.3, "moment_μB": 0.0, "atoms_near": "N -1.04 0.17 1.72; W 0.07 2.31 -0.94; Si 2.05 -0.87 -1.35; W 2.48 0.76 0.61; W -0.05 -1.05 -2.59; W -2.55 -0.87 -0.99; W -1.53 2.10 1.30; W 0.43 0.50 3.01; W -1.83 -1.63 2.02; Si 0.97 2.64 1.48; Si -2.65 1.85 -0.93; N -3.26 -0.76 0.93; W -1.49 1.16 -2.99"}, "moving_most_across_the_top": "the guest", "at_the_end": {"neighbours": {"N": {"count": 1, "shortest_Å": 1.96, "mean_Å": 1.96}, "Si": {"count": 2, "shortest_Å": 2.68, "mean_Å": 2.76}, "W": {"count": 8, "shortest_Å": 2.49, "mean_Å": 2.9}}, "charge_e": 0.62, "volume_Å³": 14.9, "moment_μB": 0.0}, "jump_Å": 2.5, "neighbours_left_behind": 7, "other_atoms_that_moved_over_1_Å": ["W 2.1", "Si 1.5"], "band": [[0.0, 0.0], [0.0, 0.1], [0.2, 0.46], [0.5, 1.55], [0.8, 2.59], [1.5, 3.5], [1.9, 3.82], [2.2, 3.66], [2.4, 3.62], [2.5, 3.56], [2.5, 3.46]], "other_bands'_tops_eV": ["3.86", "4.25 (unfinished)", "4.38 (unfinished)", "4.51 (unfinished)", "5.08 (unfinished)"], "moved_with_spin": false, "rise_in_the_cell's_pressure_from_start_to_top_GPa": 1.17}}], "run_times": ["a search for paths on the learned potential PET-MAD-S 1.6 (111 atoms): 5,279 s on 16 vCPUs (AMD EPYC).", "r²SCAN relaxations and elastic bands in our DFT code, for a guest in a void, 19 runs (111 atoms): 38 to 156 s each on one H200.", "searches for saddles and their ends with a learned potential, and not DFT, 12 runs (111 atoms): 46 to 209 s each on one shared H100.", "searches for lower electronic states, and single points in r²SCAN, PBEsol and RPBE, in our DFT code, 7 runs (110 to 111 atoms): 29 to 105 s each on one H200.", "a search for paths on the learned potential PET-MAD-S 1.6, 7 runs (111 atoms): 1,764 to 2,973 s each on 4 vCPUs (AMD EPYC, AMD EPYC 9755, Intel Xeon).", "r²SCAN relaxations and elastic bands in our DFT code, for a guest in a void, 9 runs (111 atoms): 28 to 122 s each on one H100.", "searches for lower electronic states, and single points in r²SCAN, PBEsol and RPBE, in our DFT code, 4 runs (110 to 111 atoms): 71 to 106 s each on one H100.", "r²SCAN relaxation of an element's crystal in our DFT code (1 atoms): 9 s on 8 vCPUs (AMD EPYC).", "PBEsol relaxation of an element's crystal in our DFT code (1 atoms): 7 s on 8 vCPUs (AMD EPYC).", "RPBE relaxation of an element's crystal in our DFT code (1 atoms): 6 s on 8 vCPUs (AMD EPYC)."]}